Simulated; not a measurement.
{"formula": "Ba2CePuO6", "space_group": "P2_1/c", "property": "band gap", "method": {"name": "HSE06, without phonons or spin–orbit coupling", "program": "dft", "known_error": "We have no test on such magnets, and in our tests on four magnetic dioxides of actinides HSE06 missed the measured gap by 0.3 eV on average."}, "notes": ["The least direct gap is taken within one spin.", "Spin–orbit coupling, which is left out, splits a partly filled f shell, and may change this gap markedly.", "Coordinates of k are in the reciprocal axes of the conventional cell.", "The remaining notes are on the crystal's structure and ground state.", "A partly filled 5f shell has several states in r²SCAN, and a calculation can end in one that is up to 0.1 eV per atom above the lowest, with another gap and another ranking of the magnetic orders.", "r²SCAN puts the filled 5f levels of plutonium too high and the empty ones too low, so the real gap may be much wider than r²SCAN's, as it was by 1.5 to 2 eV in our tests of three dioxides.", "r²SCAN can choose the wrong magnetic order, or give one to a crystal that really has none."], "caution": "The crystal's structure or ground state is in some doubt; see the notes after the results.", "structure": {"cell": {"a": 6.247, "b": 6.199, "c": 10.788, "beta": 125.61}, "sites": [["Ba", "4e", 0.2581, 0.0147, 0.7488], ["Ce", "2a", 0, 0, 0], ["Pu", "2d", 0.5, 0, 0.5], ["O", "4e", 0.1742, 0.0108, 0.2515], ["O", "4e", 0.2781, 0.73, 0.0441], ["O", "4e", 0.3126, 0.2352, 0.0449]], "relaxed_in": "r²SCAN", "starting_structure": "a calculated one from the Alexandria database"}, "values": {"band_gap_eV": 3.0, "gap_type": "indirect", "valence_top_at": "zone-boundary point k = (0, 0.5, 0.5)", "conduction_bottom_at": "Γ", "least_direct_gap_eV": 3.09, "least_direct_gap_at": "Γ", "band_gap_with_spin_orbit_eV": null}, "ground_state": {"method": "r²SCAN", "program": "dft", "energy_above_hull_meV_per_atom": 0, "band_gap_eV": 0.92, "band_gap_with_spin_orbit_eV": 0.76, "magnetic_order": "ferromagnetic", "kind_of_order_is_decided_in_this_method": false}, "notes_on_the_results": {"notes": ["Both edges belong to the majority spin.", "HSE06 with spin–orbit coupling isn't set up here for magnets. The change that the coupling makes in r²SCAN would leave a gap of 2.83 eV, but what it does to this partly filled shell there needn't hold in HSE06.", "The remaining notes are on the crystal's structure and ground state.", "Learned potentials relaxed some other structures of this formula and put them higher, and DFT didn't calculate them, so one may still be lower.", "The ground state's moments on plutonium are the spins alone, without the orbital moments that spin–orbit coupling brings. The real moments on plutonium, and their order, may be quite different, or they may vanish.", "The magnetic order is undecided, since the lowest states are too close to rank with confidence."]}, "run_times": {"this_property": ["HSE06 single point with band energies, 2 runs (20 atoms, 24 k-points, bands at 5 k-points, spin-polarised): 5.2 to 10 min each on 16 vCPUs.", "PBEsol+U single point, 2 runs (20 atoms, 8 k-points, spin-polarised): 14 to 16 s each on 4 vCPUs (AMD EPYC).", "PBEsol+U search for the lowest filling of the orbitals (20 atoms, 8 k-points, spin-polarised, light settings): 2.4 min on 4 vCPUs (AMD EPYC).", "Together these used 4.4 vCPU-hours."]}}